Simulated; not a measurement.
{"formula": "Mg3AgGa2", "space_group": "P4/mmm", "property": "optical response and colour of a metal", "method": {"name": "r²SCAN", "program": "dft", "known_error": "In our tests on 21 metals, its reflectance near 633 nm missed the measured one by 4 percentage points in the median, but by 19 to 28 in copper, TiN and AuAl₂, and in an earlier test by 38 in VN."}, "notes": ["The spectrum is that of independent particles, without local fields or spin–orbit coupling. The free electrons' damping isn't calculated, but taken as 0.1 eV. The transitions between bands are smeared by 0.1 eV, and their lifetimes, which would smooth peaks and dips, are left out.", "A reflectance is a flat surface's at normal incidence, and the colour is that of its mirror reflection in daylight. They and ε are means over polarisations. The film is free-standing and has that mean ε, and the sunlight is AM1.5G. The sphere is far smaller than the wavelength, and a value for a range is a mean over photon energy. The dip is the lowest clear local minimum from 390 to 750 nm, and its place is only rough.", "The lowest plasmon is taken as the first energy at which ε₁ rises through zero with an ε₂ under 2, or under 5 if that zero is sharp. The strongest peak of energy loss can lie far higher. Over 8 eV ε₁ often grazes zero, so the plasmon can be many eV wide, and another zero could have counted. Its energy hasn't been tested against measurement."], "values": {"unscreened_plasma_energy_of_free_electrons_eV": 8.55, "least_unscreened_plasma_energy_over_polarisations_eV": 7.68, "polarisation_of_plasmon_and_onset": "across c", "lowest_plasmon_eV": 12.47, "interband_onset_eV": null, "reflectance_percent": {"450 nm": 72, "550 nm": 76, "633 nm": 86, "650 nm": 87}, "permittivity_at_633_nm": {"ε1": -21, "ε2": 8.2}, "dip_in_reflectance": {"wavelength_nm": 510, "reflectance_percent": 68}, "interband_ε2": {"0.5 eV": 134, "0.75 eV": 74, "1 eV": 36, "1.25 eV": 16, "1.5 eV": 9.5, "2 eV": 7.4, "3 eV": 11, "5 eV": 2.2}, "plasmonic_quality_−ε1/ε2_at_633_nm": 2.6, "colour_CIELAB": {"L*": 90, "a*": 6, "b*": 4, "C*": 7}, "sunlight_absorbed_by_an_opaque_piece_percent": 14, "daylight_through_a_10_nm_film_percent": 28, "width_of_hyperbolic_range_eV": 0.0, "absorption_of_a_small_sphere_in_water_um2_per_um3": {"400 to 700 nm": 12, "700 to 1350 nm": 0.86}, "mean_interband_ε2_from_800_to_2500_nm": 46}, "structure": {"cell": {"a": 3.339, "c": 9.928}, "sites": [["Mg", "1a", 0, 0, 0], ["Mg", "2g", 0, 0, 0.337], ["Ag", "1d", 0.5, 0.5, 0.5], ["Ga", "2h", 0.5, 0.5, 0.1697]], "relaxed_in": "r²SCAN", "starting_structure": "a calculated one from the Alexandria database"}, "ground_state": {"method": "r²SCAN", "program": "dft", "energy_above_hull_meV_per_atom": 42, "magnetic_order": "none"}, "notes_on_the_results": {"notes": ["The free electrons' plasma energy is 8.55 eV (9.0 across c and 7.7 along c). The plasmon is given for light polarised across c, where the crystal conducts best. With the transitions between bands, the lowest plasmon lies at 12.47 eV, where that polarisation's ε₁ rises through zero and ε₂, with the free electrons' part, is 0.48.", "Up to 8 eV, the mean ε₂ of the transitions between bands has a local peak of 14 at 2.5 eV. For light polarised across c, the ε₂ of the transitions between bands is already over 1 at 0.3 eV, the lowest energy that is looked at, so no onset is given. A clear window, in which it stays under 1 just above the plasmon, is looked for only where the plasmon lies under 5 eV.", "At 633 nm, by axis, ε is −24 + 5.4i across c and −16 + 14i along c. Depending on the polarisation, it reflects 92% across c and 74% along c, a contrast of 18 points.", "Between 0.5 and 5 eV, a small sphere of it in water absorbs with its most prominent peak at 2.41 eV, where its cross-section for each volume is 16 μm² per μm³ and ε is −9.7 + 9.6i for the polarisation that absorbs most. By 5 eV that cross-section has risen further, to 138. The sphere's plasmon needs ε₁ near −3.5 and a small ε₂."]}, "run_times": {"this_property": ["r²SCAN single point with independent-particle optics (6 atoms, 486 k-points, 72 bands, k·p interpolation between the k-points): 40 s on 4 vCPUs (AMD EPYC)."]}}